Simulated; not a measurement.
{"formula": "LiBaLaS3", "space_group": "Pnma", "property": "electric field gradients and quadrupole couplings", "method": {"name": "r²SCAN+rVV10", "program": "dft", "known_error": "In our tests on 74 crystals, 83 quadrupole couplings of various elements lay typically 10% from the measured ones, and within 25% four times in five, though small ones can be far off."}, "notes": ["The gradients are for atoms at rest. Vzz is the tensor's principal value of largest size. A coupling is the size of eQVzz/h, for the isotope's tabulated quadrupole moment Q (Stone, IAEA, INDC(NDS)-0833, 2021). A site's number counts its element's sites in the structure's order.", "The remaining notes are on the crystal's structure and ground state.", "The gap in r²SCAN+rVV10 is typically 20 to 30% too narrow, by our tests."], "caution": "The crystal's structure or ground state is in some doubt; see the notes after the results.", "structure": {"cell": {"a": 11.392, "b": 4.325, "c": 11.675}, "sites": [["Li", "4c", 0.2505, 0.25, 0.2098], ["Ba", "4c", 0.3181, 0.25, 0.495], ["La", "4c", -0.0089, 0.25, 0.6788], ["S", "4c", 0.0485, 0.25, 0.1525], ["S", "4c", 0.2287, 0.25, 0.7935], ["S", "4c", 0.3883, 0.25, 0.0561]], "relaxed_in": "r²SCAN+rVV10", "starting_structure": "a calculated one from the Open Quantum Materials Database"}, "values": {"sites": {"Li": {"Vzz_1e21_V_per_m2": 0.109, "asymmetry": 0.32, "isotope": "7Li", "quadrupole_coupling_size_MHz": 0.106, "highest_NQR_line_MHz": 0.054}, "Ba": {"Vzz_1e21_V_per_m2": 2.64, "asymmetry": 0.0, "isotope": "137Ba", "quadrupole_coupling_size_MHz": 15.1, "highest_NQR_line_MHz": 7.53}, "La": {"Vzz_1e21_V_per_m2": -2.99, "asymmetry": 0.02, "Vzz_axis": "at 48° to its shortest bond (to S)", "isotope": "139La", "quadrupole_coupling_size_MHz": 14.9, "highest_NQR_line_MHz": 3.19}, "S1": {"Vzz_1e21_V_per_m2": -1.35, "asymmetry": 0.48, "isotope": "33S", "quadrupole_coupling_size_MHz": 2.27, "highest_NQR_line_MHz": 1.18}, "S2": {"Vzz_1e21_V_per_m2": -0.72, "asymmetry": 0.52, "isotope": "33S", "quadrupole_coupling_size_MHz": 1.21, "highest_NQR_line_MHz": 0.634}, "S3": {"Vzz_1e21_V_per_m2": -0.66, "asymmetry": 0.78, "isotope": "33S", "quadrupole_coupling_size_MHz": 1.1, "highest_NQR_line_MHz": 0.604}}}, "ground_state": {"method": "r²SCAN+rVV10", "program": "dft", "energy_above_hull_meV_per_atom": 0, "magnetic_order": "none"}, "notes_on_the_results": {"notes": ["Among the atoms of La, Vzz lies along 2 different directions.", "The remaining notes are on the crystal's structure and ground state.", "The crystal's relaxation moved far from the starting structure.", "Learned potentials relaxed some other structures of this formula and put them higher, and DFT didn't calculate them, so one may still be lower."]}, "run_times": {"this_property": ["r²SCAN+rVV10 single point with electric field gradients (24 atoms, 84 k-points): 14 s on 16 vCPUs (Intel Xeon)."]}}